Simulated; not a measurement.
{"property": "hyperfine couplings of a paramagnetic defect, as ESR and ENDOR would see them", "host": "Hf₀.₅Zr₀.₅O₂ in hafnia's polar orthorhombic form, with Hf and Zr in alternate (001) planes", "formula": "HfZrO4", "defect": "Sr on a site of Hf next to a vacancy of O", "symbol": "Sr_Hf–v_O", "charge": -1, "spin_S": "1/2", "lies_on": "site 2 of O's 4 kinds (2 Hf and 1 Zr at a mean 2.11 Å in the crystal)", "method": "Every coupling is calculated by DFT, and not measured, in the plane-wave PAW program VASP 6.6.1 (a patched build), with the tensors as in Szász, Hornos, Marsman and Gali (Phys. Rev. B 88, 075202). Each is under its method's name: the screened hybrid HSE06; DD-PBE0, an unscreened hybrid with a share of 1/ε∞ = 0.205 of exact exchange (with ε∞ from r²SCAN in our DFT code); the meta-GGA r²SCAN; or the GGA PBEsol. With less exact exchange a trapped carrier tends to spread further. The cell has 144 sites, on r²SCAN's lattice from our DFT code, with the Γ point alone, a cutoff of 400 eV and the PAW files Hf_sv, O, Sr_sv_GW and Zr_sv_GW. The starting structure and the spin came from an earlier search over sites, shapes and spins, in r²SCAN and HSE06 in our DFT code. HSE06 relaxed it at that spin, aiming at forces under 0.05 eV/Å. Each method was then made self-consistent at that one structure and spin, from HSE06's orbitals. The contact term includes VASP's perturbative term for the core's polarisation at O, which VASP finds with a GGA's potential in every method. It leaves out the frozen core's polarisation at Hf, Sr and Zr. No quadrupole coupling is given for Hf, as the field gradient there depends too much on the PAW file or on spin–orbit coupling. The calculation is scalar-relativistic, with no spin–orbit coupling, and so has no g shift and no orbital term. It has no vibrations either. Nuclear spins, moments and abundances are from EasySpin's table, after Stone (IAEA INDC(NDS)-0658 and 0650).", "lab_check": "For nuclei other than transition-metal guests' own, the method passed its check against 73 measured couplings of 45 centres: HSE06's median error in a coupling's size was 7%, with 65 within 30%. DD-PBE0's was 7%, r²SCAN's 10% and PBEsol's 19%. HSE06's median error in 16 measured quadrupole couplings' sizes was 8%, and 58 of 71 centres had the point group of their source's model. Signs weren't checked, and many of the measured values were read from abstracts or from others' tables. Another 8 measured centres have no finished calculation.", "known_error": "In tests in HSE06 on a few centres, the largest coupling of the atom with the most spin changed by up to 7% in a cell twice as large (5 centres, in SiC, AlN, Si₃N₄ and HfO₂), by up to 3% with a higher cutoff and finer grids (9 centres), and by under 1% when relaxed further (10). In the first two of those tests, weaker couplings changed by up to 11% and 6%. All of those were at the Γ point. For five more centres in smaller cells of InGaZnO₄, In₂O₃ and ZnO, three of them at a mean-value point, the higher cutoff and finer grids changed none by over 4%. In narrower gaps the spin reaches further, and the errors are larger: for Se⁺ in Si, in PBEsol, 512 sites on a mesh changed the nearest Si's coupling by about 20%, and a weaker one by over a factor of two. Each PAW file was tested on a few small radicals or free ions, against all-electron X2C in PySCF in the same functional, with the coupling's operator by our own code. Each isotope below has VASP's error in a for the worst test with s-like spin, and for the worst with pure p or d spin, whose a comes from polarisation alone, where there was such a test. Those errors are percentages of the all-electron HSE06 value, and a positive one lies on the side away from zero. With p or d spin, much of r²SCAN's and PBEsol's difference from HSE06 in a is this error in the core's treatment, so b and the atoms' spins compare the functionals more fairly. The field gradients weren't tested in that way. Quadrupole couplings of B, Zn, Ga, Ge and In may be somewhat off. Searching 61 defects again, with three times the random moves, found a lower state at 7 of their 183 stable charges (4%).", "definitions": "Couplings are for H = S·A·I, with the state's whole spin S, and include the sign of the isotope's magnetic moment. The isotropic part a is the contact term. The axial part b is half of the dipolar principal value of largest size, so an axial tensor has a + 2b along its axis and a − b across it. At g = 2, 28.0 MHz splits a line by 1 mT. Vzz is the electric field gradient's principal value of largest size, and η is |Vxx − Vyy|/|Vzz|. In the methods other than HSE06, b and Vzz are from the principal values whose axes lie nearest to HSE06's. An atom's spin is the net spin, in electrons, of all the space that is nearer to it than to any other atom, so a vacancy's is shared among its neighbours. The parts by angular momentum are those within its PAW sphere, which misses much of a diffuse orbital and can take in some of a neighbour's. Places are in Å from the defect's middle. They and the axes are in the Cartesian frame of the primitive cell below. A small v is a vacancy.", "notes": ["A small a of Zr is rough, and wasn't used in finding the point group. The couplings were calculated with VASP's fine grid doubled. "], "structure_in_HSE06": {"in_words": "One Sr lies on a 7-fold site of Hf, with 7 O at 2.33 to 2.89 Å. A 3-fold site of O is empty, 1.81 Å from the Sr.", "atoms_as_element_x_y_z_spin": ["Sr 0.36 -0.75 0.35 0.16", "Hf -2.20 1.83 0.39 0.16", "Zr 0.21 1.81 -2.27 0.33", "O -1.00 -2.05 1.72 0.00", "O 2.36 0.20 -0.50 0.01", "O 1.12 0.12 2.48 0.00", "O -1.19 -2.07 -1.00 0.01", "O -1.09 3.02 -0.92 0.08", "O 1.69 -2.41 -0.98 0.00", "O 1.81 -2.35 1.70 0.00", "O -2.90 0.09 -0.37 0.03", "O -1.49 0.70 2.03 0.03", "O -1.56 0.77 -2.90 0.04", "O 1.53 2.77 -0.91 0.03"]}, "spin_on_all_atoms_by_element": {"HSE06": {"Hf": 0.17, "O": 0.31, "Sr": 0.16, "Zr": 0.36}, "DD-PBE0": {"Hf": 0.17, "O": 0.32, "Sr": 0.16, "Zr": 0.36}, "r²SCAN": {"Hf": 0.17, "O": 0.31, "Sr": 0.15, "Zr": 0.36}, "PBEsol": {"Hf": 0.17, "O": 0.32, "Sr": 0.15, "Zr": 0.36}}, "isotopes": {"⁸⁷Sr": {"I": "9/2", "γ/2π_MHz/T": -1.851, "Q_barn": 0.305, "natural_abundance_percent": 7.0, "tests_on_radicals": {"with s-like spin": {"all_electron_a_in_HSE06_MHz": -405, "VASP's_error_percent": {"HSE06": -2, "r²SCAN": 24, "PBEsol": -1}}, "VASP's_error_in_b_in_HSE06_percent": 8}}, "⁹¹Zr": {"I": "5/2", "γ/2π_MHz/T": -3.975, "Q_barn": -0.176, "natural_abundance_percent": 11.22, "tests_on_radicals": {"with pure d spin": {"all_electron_a_in_HSE06_MHz": 241, "VASP's_error_percent": {"HSE06": 16, "r²SCAN": 58}}, "with s-like spin": {"all_electron_a_in_HSE06_MHz": -255, "VASP's_error_percent": {"HSE06": -12, "r²SCAN": -9, "PBEsol": -10}}, "VASP's_error_in_b_in_HSE06_percent": 0}}, "¹⁷⁷Hf": {"I": "7/2", "γ/2π_MHz/T": 1.728, "Q_barn": 3.37, "natural_abundance_percent": 18.6, "tests_on_radicals": {"with pure d spin": "none", "with s-like spin": {"all_electron_a_in_HSE06_MHz": 511, "VASP's_error_percent": {"HSE06": 10, "r²SCAN": 10, "PBEsol": 12}}, "VASP's_error_in_b_in_HSE06_percent": -7}}, "¹⁷O": {"I": "5/2", "γ/2π_MHz/T": -5.774, "Q_barn": -0.0256, "natural_abundance_percent": 0.038, "tests_on_radicals": {"with s-like spin": {"all_electron_a_in_HSE06_MHz": -275, "VASP's_error_percent": {"HSE06": 3, "r²SCAN": 15, "PBEsol": 6}}, "with pure p spin": {"all_electron_a_in_HSE06_MHz": -58.8, "VASP's_error_percent": {"HSE06": 5, "r²SCAN": 69, "PBEsol": 19}}, "VASP's_error_in_b_in_HSE06_percent": 2}}}, "about_the_shells": "No symmetry was imposed on the runs. The approximate point group has those of the crystal's operations that keep the nearby atoms within 0.07 Å (0.2 Å in a flexible network, if its bonds match), and the main spins and their couplings within 15%, in HSE06 or on a mesh if one was run. Spins and tensors are averaged over it, since the supercell and its k-point often have less symmetry than the defect. Where they split like nuclei by more than that, the group found is too low. A shell is the nuclei of one element that lie about as far from the defect's middle and whose principal values match within about 5% of the largest, by symmetry or by chance. Its values are their mean, and its place, neighbours and axis are those of one of them. Only the defect's own atoms, those with the most spin and the most strongly coupled are given, and none that lies nearly as close to the defect's image in the next cell. The values are for one frozen structure, whose spin can be gathered on fewer atoms than ESR finds. A real centre that hops or tunnels between like distortions shows their average, and one on another of the host's sites may differ.", "approximate_point_group": "C1", "shells": [{"nucleus": "⁸⁷Sr", "count": 1, "role": "the defect's own", "place_Å": "0.36 -0.75 0.35", "from_the_nearest_atom_with_the_most_spin_Å": 3.67, "neighbours": "7 O at 2.33 to 2.89 Å", "spin_on_each_atom": {"HSE06": 0.157, "DD-PBE0": 0.156, "r²SCAN": 0.153, "PBEsol": 0.15}, "spin_in_its_sphere_in_HSE06": {"s": 0.031, "p": 0.011, "d": 0.032, "f": 0.002}, "isotropic_a_MHz": {"HSE06": -58.3, "DD-PBE0": -58.6, "r²SCAN": -76.7, "PBEsol": -58.2}, "axial_b_MHz": {"HSE06": -6.55, "DD-PBE0": -6.56, "r²SCAN": -6.9, "PBEsol": -6.17}, "principal_values_in_HSE06_MHz": [-71.4, -51.9, -51.6], "axis_of_b_in_HSE06": "-0.38 0.81 -0.45", "quadrupole_coupling_eQVzz/h_MHz": {"HSE06": 69.0, "DD-PBE0": 68.7, "r²SCAN": 72.1, "PBEsol": 66.6}, "η_in_HSE06": 0.99}, {"nucleus": "⁹¹Zr", "count": 1, "role": "the one with the most spin in HSE06", "place_Å": "0.21 1.81 -2.27", "neighbours": "6 O at 2.03 to 2.24 Å", "spin_on_each_atom": {"HSE06": 0.325, "DD-PBE0": 0.321, "r²SCAN": 0.322, "PBEsol": 0.298}, "spin_in_its_sphere_in_HSE06": {"s": 0.033, "p": 0.007, "d": 0.141, "f": 0.001}, "isotropic_a_MHz": {"HSE06": -107, "DD-PBE0": -102, "r²SCAN": -102, "PBEsol": -102}, "axial_b_MHz": {"HSE06": -14.9, "DD-PBE0": -14.9, "r²SCAN": -14.0, "PBEsol": -14.5}, "principal_values_in_HSE06_MHz": [-136, -94.9, -88.6], "axis_of_b_in_HSE06": "-0.14 -0.65 0.75", "quadrupole_coupling_eQVzz/h_MHz": {"HSE06": -51.7, "DD-PBE0": -51.8, "r²SCAN": -52.2, "PBEsol": -51.9}, "η_in_HSE06": 0.18}, {"nucleus": "¹⁷⁷Hf", "count": 1, "place_Å": "-2.20 1.83 0.39", "from_the_nearest_atom_with_the_most_spin_Å": 3.59, "neighbours": "6 O at 2.03 to 2.22 Å", "spin_on_each_atom": {"HSE06": 0.158, "DD-PBE0": 0.158, "r²SCAN": 0.158, "PBEsol": 0.156}, "spin_in_its_sphere_in_HSE06": {"s": 0.002, "p": 0.006, "d": 0.062}, "isotropic_a_MHz": {"HSE06": 69.0, "DD-PBE0": 69.4, "r²SCAN": 70.1, "PBEsol": 73.1}, "axial_b_MHz": {"HSE06": 9.08, "DD-PBE0": 9.21, "r²SCAN": 8.88, "PBEsol": 9.33}, "principal_values_in_HSE06_MHz": [87.2, 61.4, 58.5], "axis_of_b_in_HSE06": "0.76 -0.53 -0.36"}, {"nucleus": "¹⁷O", "count": 1, "place_Å": "-1.09 3.02 -0.92", "from_the_nearest_atom_with_the_most_spin_Å": 2.24, "neighbours": "2 Hf at 2.09 to 2.33 Å and 2 Zr at 2.16 to 2.24 Å", "spin_on_each_atom": {"HSE06": 0.08, "DD-PBE0": 0.079, "r²SCAN": 0.078, "PBEsol": 0.074}, "spin_in_its_sphere_in_HSE06": {"s": 0.002, "p": 0.018}, "isotropic_a_MHz": {"HSE06": -15.2, "DD-PBE0": -14.9, "r²SCAN": -18.3, "PBEsol": -12.0}, "core's_part_of_a_in_HSE06_MHz": 3.06, "axial_b_MHz": {"HSE06": -4.89, "DD-PBE0": -4.89, "r²SCAN": -5.2, "PBEsol": -4.42}, "principal_values_in_HSE06_MHz": [-25.0, -10.4, -10.2], "axis_of_b_in_HSE06": "-0.47 0.79 -0.39", "quadrupole_coupling_eQVzz/h_MHz": {"HSE06": -0.98, "DD-PBE0": -0.99, "r²SCAN": -1.06, "PBEsol": -0.98}, "η_in_HSE06": 0.91}, {"nucleus": "⁹¹Zr", "count": 1, "place_Å": "-2.45 4.13 -2.17", "from_the_nearest_atom_with_the_most_spin_Å": 3.53, "neighbours": "7 O at 2.04 to 2.27 Å", "spin_on_each_atom": {"HSE06": 0.008, "DD-PBE0": 0.008, "r²SCAN": 0.009, "PBEsol": 0.011}, "spin_in_its_sphere_in_HSE06": {"s": 0.003, "d": 0.005}, "isotropic_a_MHz": {"HSE06": -15.0, "DD-PBE0": -16.4, "r²SCAN": -13.6, "PBEsol": -16.7}, "axial_b_MHz": {"HSE06": -0.69, "DD-PBE0": -0.69, "r²SCAN": -0.68, "PBEsol": -0.68}, "principal_values_in_HSE06_MHz": [-16.3, -14.8, -13.7], "axis_of_b_in_HSE06": "0.84 -0.44 0.31", "quadrupole_coupling_eQVzz/h_MHz": {"HSE06": 21.7, "DD-PBE0": 21.7, "r²SCAN": 21.6, "PBEsol": 21.6}, "η_in_HSE06": 0.6}, {"nucleus": "¹⁷O", "count": 1, "place_Å": "1.80 2.76 -3.49", "from_the_nearest_atom_with_the_most_spin_Å": 2.21, "neighbours": "2 Hf at 2.12 to 2.24 Å and 2 Zr at 2.15 to 2.21 Å", "spin_on_each_atom": {"HSE06": 0.012, "DD-PBE0": 0.012, "r²SCAN": 0.012, "PBEsol": 0.013}, "spin_in_its_sphere_in_HSE06": {"s": 0.001, "p": 0.006}, "isotropic_a_MHz": {"HSE06": -11.9, "DD-PBE0": -11.9, "r²SCAN": -12.7, "PBEsol": -11.5}, "core's_part_of_a_in_HSE06_MHz": 0.84, "axial_b_MHz": {"HSE06": -1.51, "DD-PBE0": -1.53, "r²SCAN": -1.62, "PBEsol": -1.51}, "principal_values_in_HSE06_MHz": [-15.0, -10.5, -10.4], "axis_of_b_in_HSE06": "0.95 0.28 -0.14", "quadrupole_coupling_eQVzz/h_MHz": {"HSE06": -1.21, "DD-PBE0": -1.22, "r²SCAN": -1.24, "PBEsol": -1.22}, "η_in_HSE06": 0.26}, {"nucleus": "¹⁷O", "count": 1, "place_Å": "-3.50 2.77 1.64", "from_the_nearest_atom_with_the_most_spin_Å": 5.48, "neighbours": "2 Hf at 2.04 to 2.26 Å and 2 Zr at 2.15 to 2.27 Å", "spin_on_each_atom": {"HSE06": 0.009, "DD-PBE0": 0.009, "r²SCAN": 0.01, "PBEsol": 0.01}, "spin_in_its_sphere_in_HSE06": {"s": 0.001, "p": 0.006}, "isotropic_a_MHz": {"HSE06": -9.23, "DD-PBE0": -9.22, "r²SCAN": -9.78, "PBEsol": -9.22}, "core's_part_of_a_in_HSE06_MHz": 0.91, "axial_b_MHz": {"HSE06": -1.4, "DD-PBE0": -1.43, "r²SCAN": -1.52, "PBEsol": -1.43}, "principal_values_in_HSE06_MHz": [-12.0, -7.86, -7.81], "axis_of_b_in_HSE06": "-0.46 0.52 0.72", "quadrupole_coupling_eQVzz/h_MHz": {"HSE06": -1.0, "DD-PBE0": -1.0, "r²SCAN": -1.0, "PBEsol": -0.95}, "η_in_HSE06": 0.41}, {"nucleus": "¹⁷O", "count": 1, "place_Å": "-2.90 0.09 -0.37", "from_the_nearest_atom_with_the_most_spin_Å": 4.03, "neighbours": "2 Hf at 2.03 to 2.23 Å and 1 Zr at 2.15 Å", "spin_on_each_atom": {"HSE06": 0.035, "DD-PBE0": 0.035, "r²SCAN": 0.034, "PBEsol": 0.033}, "spin_in_its_sphere_in_HSE06": {"s": 0.001, "p": 0.007}, "isotropic_a_MHz": {"HSE06": -7.58, "DD-PBE0": -7.45, "r²SCAN": -8.81, "PBEsol": -6.06}, "core's_part_of_a_in_HSE06_MHz": 1.2, "axial_b_MHz": {"HSE06": -1.93, "DD-PBE0": -1.93, "r²SCAN": -2.22, "PBEsol": -1.6}, "principal_values_in_HSE06_MHz": [-11.4, -5.76, -5.53], "axis_of_b_in_HSE06": "0.95 -0.07 -0.31", "quadrupole_coupling_eQVzz/h_MHz": {"HSE06": 1.63, "DD-PBE0": 1.59, "r²SCAN": 1.5, "PBEsol": 1.43}, "η_in_HSE06": 0.53}], "agreement_between_methods": {"about": "Each is against HSE06. The overlap is 1 − Σ|s − s′|/Σ(|s| + |s′|) over all atoms, and is 1 where their spins are the same. The counts and the mean are over the shells above that have a principal value of 5 MHz or more in HSE06, and the mean is of the changes' sizes, in the principal value whose axis lies nearest to that of HSE06's largest. DD-PBE0 has nearly HSE06's share of exact exchange in this host, so their agreement is little test.", "DD-PBE0": {"overlap_of_the_atoms'_spins": 0.99, "shells_with_the_same_sign_of_a": "8 of 8", "same_strongest_shell": true, "mean_change_in_the_largest_principal_value_percent": 2}, "r²SCAN": {"overlap_of_the_atoms'_spins": 0.99, "shells_with_the_same_sign_of_a": "8 of 8", "same_strongest_shell": true, "mean_change_in_the_largest_principal_value_percent": 11}, "PBEsol": {"overlap_of_the_atoms'_spins": 0.95, "shells_with_the_same_sign_of_a": "8 of 8", "same_strongest_shell": true, "mean_change_in_the_largest_principal_value_percent": 7}}, "host_crystal": {"space_group": "Pc", "primitive_cell_Å": ["0.0000 5.0511 0.0000", "-0.0077 0.0000 5.0781", "5.2654 0.0000 -0.0080"], "supercell_matrix": [[-2, 1, -1], [1, -2, -1], [-1, -2, 1]], "nearest_image_Å": 12.5}, "run_times": ["a rough start in PBEsol or PBEsol+U, an HSE06 relaxation, and the couplings in HSE06 and then in the three other methods, in VASP (143 atoms): 7,996 s on 16 vCPUs (Intel Xeon)."]}